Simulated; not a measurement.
{"formula": "Ag2BiO3", "space_group": "Pnna", "property": "Bader charges", "method": {"name": "r²SCAN, with Bader's analysis of the density", "program": "our DFT code", "known_error": "In our tests on over 100 crystals, our DFT code's and VASP's mean charges of an element differed by 0.01 e in the median, and by about 0.3 e at most, in perchlorates, where our DFT code's match a calculation with all the electrons."}, "notes": ["A Bader charge is not an oxidation state: in a salt it's usually smaller, and in an alloy it also counts how the atoms share the space.", "Our own script averages the atoms' charges, and gives any maximum of the density on a bond between two like atoms of a non-metal or metalloid to those atoms.", "Electrons between the atoms, as in an electride, count as an atom's unless the density has a maximum there.", "The values leave out spin–orbit coupling.", "The remaining notes are on the crystal's structure and ground state.", "A real form can lie above another if it is made at high pressure or temperature. DFT can also misrank two forms, as r²SCAN puts rutile above anatase, and hcp Co above bcc.", "r²SCAN puts Cu's and Ag's filled d levels too high, so such a compound's gap is typically 0.8 to 1.5 eV too narrow, and can close."], "structure": {"cell": {"a": 6.048, "b": 6.25, "c": 9.691}, "sites": [["Ag", "4a", 0, 0, 0], ["Ag", "4d", 0.2191, 0.25, 0.25], ["Bi", "4c", 0.25, 0, 0.604], ["O", "4d", 0.85, 0.25, 0.25], ["O", "8e", 0.0662, 0.6817, 0.0621]], "relaxed_in": "r²SCAN", "starting_structure": "a calculated one from the Materials Project"}, "values": {"mean_charges_e": {"Ag": 0.56, "Bi": 2.22, "O": -1.11}, "mean_basin_volumes_Å3": {"Ag": 19.0, "Bi": 15.4, "O": 12.7}}, "ground_state": {"method": "r²SCAN", "program": "our DFT code", "energy_above_hull_meV_per_atom": 13, "magnetic_order": "none"}, "notes_on_the_results": {"notes": ["The remaining notes are on the crystal's structure and ground state.", "The crystal lies 13 meV per atom above another structure of this formula, a measured one (COD 1509761) in space group Pnn2."]}, "run_times": {"this_property": ["Our DFT code, r²SCAN single point with Bader charges (24 atoms, 240 k-points): 31 s on 16 vCPUs (Intel Xeon)."]}}